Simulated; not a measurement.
{"material": "WPt2", "structure_type": "space group Immm", "space_group": "Immm (71)", "method": "Plane-wave PAW DFT, on a perfect, fully ordered crystal. r²SCAN, PBEsol and RPBE each relaxed it at 0 K within its space group, and searched its primitive cell for a lower electronic or magnetic state. Each keeps its own lattice. The main method is r²SCAN, whose lattice and moments any further method takes, with no such search. Spin–orbit coupling is left out unless it's named. The linearised Boltzmann equation was solved with harmonic phonons and their couplings from density-functional perturbation theory. It leaves out thermal expansion, anharmonicity, defects, and scattering by other electrons or by spins. A mean resistivity is that of the mean conductivity. A mean free path is the Fermi surface's ρλ over the resistivity, unless it's weighted by the current.", "lab_check": "This method missed its lab check. At room temperature the main method differed from the measured phonon-limited resistivities of 10 compounds by a factor of 1.6 on average (7 too low). Studies of one compound can differ by 70%. It differed from 16 less certain values, most of which include defects' resistance, by a factor of 1.9 on average (15 too low).", "conventional_cell_by_method": {"r²SCAN": {"a_A": 2.7729, "b_A": 3.9561, "c_A": 8.2997}, "PBEsol": {"a_A": 2.7607, "b_A": 3.9381, "c_A": 8.2623}, "RPBE": {"a_A": 2.8081, "b_A": 3.9936, "c_A": 8.3959}}, "primitive_cell_in_r²SCAN": {"vectors_A": [[-1.3865, 1.978, 4.1499], [1.3865, -1.978, 4.1499], [1.3865, 1.978, -4.1499]], "fractional_sites": [["W", 0.0, 0.0, 0.0], ["Pt", 0.3368, 0.3368, 0.0], ["Pt", 0.6632, 0.6632, 0.0]]}, "by_method": {"r²SCAN": {"resistivity_uohm_cm": {"295 K": {"along a": 9.17, "along b": 19.5, "along c": 36.6, "mean": 16.0}, "373 K": {"along a": 11.7, "along b": 24.7, "along c": 46.5, "mean": 20.3}, "673 K": {"along a": 20.7, "along b": 43.6, "along c": 82.6, "mean": 36.0}}, "at_295_K": {"mean_free_path_nm": {"along a": 5.54, "along b": 5.73, "along c": 5.26}, "current_weighted_mean_free_path_nm": {"along a": 7.53, "along b": 6.15, "along c": 6.11}}, "on_the_0_K_Fermi_surface": {"electron_phonon_coupling": 0.522, "transport_coupling": {"along a": 0.734, "along b": 0.511, "along c": 0.546}, "log_mean_phonon_meV": 14.3, "squared_plasma_energy_eV2": {"along a": 68.8, "along b": 26.7, "along c": 15.6}}}, "PBEsol": {"resistivity_uohm_cm": {"295 K": {"along a": 7.66, "along b": 17.3, "along c": 30.6, "mean": 13.6}, "373 K": {"along a": 9.79, "along b": 22.0, "along c": 39.1, "mean": 17.3}, "673 K": {"along a": 17.7, "along b": 39.5, "along c": 70.8, "mean": 31.3}}, "at_295_K": {"mean_free_path_nm": {"along a": 6.5, "along b": 6.58, "along c": 5.96}, "current_weighted_mean_free_path_nm": {"along a": 8.35, "along b": 6.91, "along c": 6.65}}, "on_the_0_K_Fermi_surface": {"electron_phonon_coupling": 0.423, "transport_coupling": {"along a": 0.533, "along b": 0.415, "along c": 0.451}, "log_mean_phonon_meV": 15.4, "squared_plasma_energy_eV2": {"along a": 68.2, "along b": 25.8, "along c": 16.1}}}, "RPBE": {"resistivity_uohm_cm": {"295 K": {"along a": 9.86, "along b": 20.9, "along c": 38.7, "mean": 17.1}, "373 K": {"along a": 12.5, "along b": 26.5, "along c": 49.2, "mean": 21.7}, "673 K": {"along a": 22.3, "along b": 47.0, "along c": 87.9, "mean": 38.7}}, "at_295_K": {"mean_free_path_nm": {"along a": 5.32, "along b": 5.46, "along c": 5.02}, "current_weighted_mean_free_path_nm": {"along a": 7.0, "along b": 5.81, "along c": 5.73}}, "on_the_0_K_Fermi_surface": {"electron_phonon_coupling": 0.494, "transport_coupling": {"along a": 0.668, "along b": 0.485, "along c": 0.527}, "log_mean_phonon_meV": 13.8, "squared_plasma_energy_eV2": {"along a": 61.0, "along b": 23.8, "along c": 14.3}}}, "r²SCAN with spin–orbit coupling": {"resistivity_uohm_cm": {"295 K": {"along a": 10.3, "along b": 22.5, "along c": 51.4, "mean": 18.7}, "373 K": {"along a": 13.1, "along b": 28.5, "along c": 65.2, "mean": 23.6}, "673 K": {"along a": 23.0, "along b": 49.5, "along c": 113.0, "mean": 41.4}}, "at_295_K": {"mean_free_path_nm": {"along a": 5.02, "along b": 5.2, "along c": 4.62}, "current_weighted_mean_free_path_nm": {"along a": 6.44, "along b": 5.42, "along c": 5.15}}, "on_the_0_K_Fermi_surface": {"electron_phonon_coupling": 0.539, "transport_coupling": {"along a": 0.717, "along b": 0.532, "along c": 0.596}, "log_mean_phonon_meV": 14.5, "squared_plasma_energy_eV2": {"along a": 63.1, "along b": 23.7, "along c": 12.0}}}}, "mean_resistivity_at_295_K": {"range_across_methods_as_percent_of_their_mean": 31.0, "over_copper's_in_the_same_functional": {"r²SCAN": 9.64, "PBEsol": 8.36, "RPBE": 9.19, "r²SCAN with spin–orbit coupling": 11.3}}, "convergence_in_r²SCAN_at_295_K": {"meshes": {"electrons": [25, 25, 25], "phonons": [5, 5, 5], "scattering": [20, 20, 20]}, "compared_with": {"electrons": [35, 35, 35], "phonons": [7, 7, 7], "scattering": [28, 28, 28]}, "largest_change_of_the_resistivity_along_an_axis_percent": 0.5}, "run_times": ["relaxation of the crystal, with no result as it ran out of memory: 447 s on 32 vCPUs (AMD EPYC).", "r²SCAN relaxation of the crystal, with a search for lower electronic states, in the DFT code (3 atoms): 80 s on one H100.", "PBEsol relaxation of the crystal, with a search for lower electronic states, in the DFT code (3 atoms): 283 s on 32 vCPUs (AMD EPYC).", "RPBE relaxation of the crystal, with a search for lower electronic states, in the DFT code (3 atoms): 205 s on 32 vCPUs (AMD EPYC).", "r²SCAN phonons and phonon-limited resistivity, in the DFT code, 2 runs (3 atoms): 2,490 to 6,419 s each on 32 vCPUs (AMD EPYC, AMD EPYC 9755).", "PBEsol phonons and phonon-limited resistivity, in the DFT code (3 atoms): 115 s on one H100.", "RPBE phonons and phonon-limited resistivity, in the DFT code, 2 runs (3 atoms): 1,954 to 2,301 s each on 32 vCPUs (AMD EPYC 9755, Intel Xeon).", "r²SCAN with spin–orbit coupling phonons and phonon-limited resistivity, in the DFT code, 2 runs (3 atoms): 21,490 to 33,329 s each on 32 vCPUs (AMD EPYC).", "PBEsol phonons and phonon-limited resistivity, in the DFT code (3 atoms): 2,917 s on 32 vCPUs (AMD EPYC 9755).", "r²SCAN phonons and phonon-limited resistivity, in the DFT code (3 atoms): 1,672 s on one H100."]}